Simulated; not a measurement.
{"formula": "YbAu2", "space_group": "I4/mmm", "property": "optical response and colour of a metal", "method": {"name": "r²SCAN", "program": "dft", "known_error": "In our tests on 21 metals, its reflectance near 633 nm missed the measured one by 4 percentage points in the median, but by 19 to 28 in copper, TiN and AuAl₂, and in an earlier test by 38 in VN."}, "notes": ["The spectrum is that of independent particles, without local fields or spin–orbit coupling. The free electrons' damping isn't calculated, but taken as 0.1 eV. The transitions between bands are smeared by 0.1 eV, and their lifetimes, which would smooth peaks and dips, are left out.", "A reflectance is a flat surface's at normal incidence, and the colour is that of its mirror reflection in daylight. They and ε are means over polarisations. The film is free-standing and has that mean ε, and the sunlight is AM1.5G. The sphere is far smaller than the wavelength, and a value for a range is a mean over photon energy. The dip is the lowest clear local minimum from 390 to 750 nm, and its place is only rough.", "r²SCAN puts the filled d bands of Au too high, so any transitions from them begin too low, in a true metal by some tenths of an eV. These are the figures of the magnetic order that is given, and can change much with that order. The plasma energy and colour can be far off if the moments are false. Correlation, which makes the electrons of a narrow f band heavier, is left out, so the real plasma energies are probably lower. r²SCAN misplaces the f levels of Yb, so the transitions from or to them are unreliable.", "The lowest plasmon is taken as the first energy at which ε₁ rises through zero with an ε₂ under 2, or under 5 if that zero is sharp. The strongest peak of energy loss can lie far higher. Over 8 eV ε₁ often grazes zero, so the plasmon can be many eV wide, and another zero could have counted. Its energy hasn't been tested against measurement.", "The remaining notes are on the crystal's structure and ground state.", "r²SCAN binds trivalent Yb too weakly, by about 0.6 eV for each Yb atom beyond its usual error, and divalent YbCl₂ by 0.4, in our tests against measurement. It also puts Yb's filled 4f levels too high, which narrows the gap of a compound of divalent Yb or closes it."], "caution": "The crystal's structure or ground state is in some doubt; see the notes after the results.", "values": {"unscreened_plasma_energy_of_free_electrons_eV": 3.6, "polarisation_of_plasmon_and_onset": "along c", "lowest_plasmon_eV": 11.88, "interband_onset_eV": null, "reflectance_percent": {"450 nm": 51, "550 nm": 56, "633 nm": 51, "650 nm": 53}, "permittivity_at_633_nm": {"ε1": -0.31, "ε2": 15}, "dip_in_reflectance": {"wavelength_nm": 620, "reflectance_percent": 51}, "interband_ε2": {"0.5 eV": 48, "0.75 eV": 21, "1 eV": 18, "1.25 eV": 17, "1.5 eV": 21, "2 eV": 15, "3 eV": 7.3, "5 eV": 7.5}, "plasmonic_quality_−ε1/ε2_at_633_nm": 0.02, "colour_CIELAB": {"L*": 79, "a*": -7, "b*": 4, "C*": 8}, "sunlight_absorbed_by_an_opaque_piece_percent": 43, "daylight_through_a_10_nm_film_percent": 26, "width_of_hyperbolic_range_eV": null, "absorption_of_a_small_sphere_in_water_um2_per_um3": {"400 to 700 nm": 23, "700 to 1350 nm": 6.4}, "mean_interband_ε2_from_800_to_2500_nm": 22}, "structure": {"cell": {"a": 3.718, "c": 9.036}, "sites": [["Yb", "2a", 0, 0, 0], ["Au", "4e", 0, 0, 0.3342]], "relaxed_in": "r²SCAN", "starting_structure": "a measured one from the Crystallography Open Database"}, "ground_state": {"method": "r²SCAN", "program": "dft", "energy_above_hull_meV_per_atom": 0, "magnetic_order": "antiferromagnetic"}, "notes_on_the_results": {"notes": ["The free electrons' plasma energy is 3.60 eV (3.4 across c and 3.9 along c). The plasmon is given for light polarised along c, where the crystal conducts best. That polarisation's ε₁ first rises through zero at 3.03 eV, but with an ε₂ of 4.6 that is too damped to count as a plasmon. With such a loss a zero counts only if its width is under a fifth of its energy, and this one's width is 0.85 eV. The lowest zero that is sharp, or has little loss, is the plasmon at 11.88 eV.", "Up to 8 eV, the mean ε₂ of the transitions between bands has local peaks of 22 at 1.6 eV, 10 at 4.3 eV and 6.3 at 7.1 eV. For light polarised along c, the ε₂ of the transitions between bands is already over 1 at 0.3 eV, the lowest energy that is looked at, so no onset is given. A clear window, in which it stays under 1 just above the plasmon, is looked for only where the plasmon lies under 5 eV.", "At 633 nm, by axis, ε is 2.7 + 16i across c and −6.4 + 13i along c. Depending on the polarisation, it reflects 47% across c and 59% along c, a contrast of 11 points by the unrounded values.", "Between 0.5 and 5 eV, a small sphere of it in water absorbs with its most prominent peak at 3.08 eV, where its cross-section for each volume is 41 μm² per μm³ and ε is −2.3 + 7.8i for the polarisation that absorbs most. By 5 eV that cross-section has risen further, to 67. The sphere's plasmon needs ε₁ near −3.5 and a small ε₂.", "From 1.02 eV to 1.71 eV, ε₁ is negative for one polarisation and positive for another, and that is the widest of several such stretches. But to count as hyperbolic it has to be larger in size than ε₂ in both, and no such range is 0.05 eV wide. Within that stretch it comes nearest at 1.32 eV, where ε is 7.7 + 19i across c and −12 + 16i along c.", "The order of its spins splits polarisations that the structure makes alike, so its contrast between polarisations and any hyperbolic range may owe something to that order, and aren't given as values.", "The remaining notes are on the crystal's structure and ground state.", "Its volume ends 7% larger than in the measured structure from which it began, which is beyond the usual error.", "DFT often gives a metal weak moments that the real one lacks, so this one's may not be real.", "Spin–orbit coupling takes the ground state's density of states at the Fermi level from 1.49 to 1.94 per eV per atom. So large a change may come from a sharp peak, and is then unreliable.", "Spin–orbit coupling takes the ground state's largest spin moment from 0.35 to 0.24 μB."]}, "run_times": {"this_property": ["r²SCAN single point with independent-particle optics (6 atoms, 2,048 k-points, 47 empty bands, spin-polarised): 2.1 h on 16 vCPUs (AMD EPYC)."]}}